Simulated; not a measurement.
{"formula": "Gd6MoO12", "space_group": "R-3", "property": "shifts of the vibrations at Γ with pressure", "method": {"name": "harmonic modes at Γ, from force constants by displacements in r²SCAN, in cells with 2% less and more volume, with the shape and atoms relaxed, in the same magnetic order", "program": "The DFT code, with our own scripts for the modes and their slopes", "known_error": "We haven't tested a magnet's slopes against measurement, but in 14 insulators without moments, half of 62 measured slopes, all under 10 cm⁻¹ per GPa, were met within 0.4."}, "notes": ["A Grüneisen parameter is −d ln ν/d ln V, and a slope is that times the frequency over the bulk modulus, both at zero pressure and 0 K.", "In our tests, two codes' Grüneisen parameters differed by up to 0.15 for lines above 170 cm⁻¹, and mostly by up to 0.4 for those from 90 to 150, and none under 90 was compared. For a line near 90 cm⁻¹ that pressure softens fast, they were −5.9 and −4.4.", "Polar modes are taken at their transverse frequencies.", "The remaining notes are on the crystal's structure and ground state.", "The gap in r²SCAN is typically 20 to 30% too narrow, by our tests.", "r²SCAN can choose the wrong magnetic order, or give one to a crystal that really has none."], "structure": {"cell": {"a": 9.884, "c": 9.473}, "sites": [["Gd", "18f", 0.0445, 0.2563, 0.6447], ["Mo", "3a", 0, 0, 0], ["O", "18f", 0.0342, 0.2243, 0.4014], ["O", "18f", 0.0392, 0.1812, 0.8895]], "relaxed_in": "r²SCAN", "starting_structure": "a guess, made by putting other elements into another crystal's structure, and relaxing or resizing it with learned potentials"}, "values": {"highest_mode_slope_cm-1_per_GPa": 4.6, "highest_mode_gruneisen_parameter": 0.93, "least_gruneisen_parameter_of_modes_from_50_cm-1": 0.77, "modes": [{"frequency_cm-1": 84, "symmetry": "Eg", "allowed_in": "Raman", "gruneisen_parameter": 1.9, "slope_cm-1_per_GPa": 1.1, "kinetic_energy_and_motion": "Gd 94%"}, {"frequency_cm-1": 95, "symmetry": "Au", "allowed_in": "infrared", "gruneisen_parameter": 2.0, "slope_cm-1_per_GPa": 1.3, "kinetic_energy_and_motion": "Gd 96%"}, {"frequency_cm-1": 99, "symmetry": "Eu", "allowed_in": "infrared", "gruneisen_parameter": 3.9, "slope_cm-1_per_GPa": 2.6, "kinetic_energy_and_motion": "Gd 85%"}, {"frequency_cm-1": 109, "symmetry": "Ag", "allowed_in": "Raman", "gruneisen_parameter": 2.2, "slope_cm-1_per_GPa": 1.6, "kinetic_energy_and_motion": "Gd 98%"}, {"frequency_cm-1": 120, "symmetry": "Eg", "allowed_in": "Raman", "gruneisen_parameter": 2.4, "slope_cm-1_per_GPa": 1.9, "kinetic_energy_and_motion": "Gd 97%"}, {"frequency_cm-1": 127, "symmetry": "Ag", "allowed_in": "Raman", "gruneisen_parameter": 1.1, "slope_cm-1_per_GPa": 0.9, "kinetic_energy_and_motion": "Gd 97%"}, {"frequency_cm-1": 140, "symmetry": "Eu", "allowed_in": "infrared", "gruneisen_parameter": 3.5, "slope_cm-1_per_GPa": 3.3, "kinetic_energy_and_motion": "O 49%, Gd 35%, Mo 16%"}, {"frequency_cm-1": 163, "symmetry": "Ag", "allowed_in": "Raman", "gruneisen_parameter": 2.0, "slope_cm-1_per_GPa": 2.2, "kinetic_energy_and_motion": "Gd 87%"}, {"frequency_cm-1": 169, "symmetry": "Eu", "allowed_in": "infrared", "gruneisen_parameter": 1.0, "slope_cm-1_per_GPa": 1.1, "kinetic_energy_and_motion": "Gd 78%"}, {"frequency_cm-1": 171, "symmetry": "Au", "allowed_in": "infrared", "gruneisen_parameter": 2.28, "slope_cm-1_per_GPa": 2.6, "kinetic_energy_and_motion": "Mo 58%, O 21%, Gd 21%; shifts MoO₆ groups"}, {"frequency_cm-1": 187, "symmetry": "Au", "allowed_in": "infrared", "gruneisen_parameter": 1.31, "slope_cm-1_per_GPa": 1.6, "kinetic_energy_and_motion": "Gd 93%"}, {"frequency_cm-1": 189, "symmetry": "Eg", "allowed_in": "Raman", "gruneisen_parameter": 2.17, "slope_cm-1_per_GPa": 2.8, "kinetic_energy_and_motion": "Gd 55%, O 45%"}, {"frequency_cm-1": 232, "symmetry": "Eg", "allowed_in": "Raman", "gruneisen_parameter": 1.6, "slope_cm-1_per_GPa": 2.5, "kinetic_energy_and_motion": "O 56%, Gd 44%"}, {"frequency_cm-1": 238, "symmetry": "Eu", "allowed_in": "infrared", "gruneisen_parameter": 1.89, "slope_cm-1_per_GPa": 3.0, "kinetic_energy_and_motion": "O 84%; bends MoO₆ groups"}, {"frequency_cm-1": 238, "symmetry": "Ag", "allowed_in": "Raman", "gruneisen_parameter": 1.46, "slope_cm-1_per_GPa": 2.3, "kinetic_energy_and_motion": "O 85%, Gd 15%; turns MoO₆ groups"}, {"frequency_cm-1": 253, "symmetry": "Au", "allowed_in": "infrared", "gruneisen_parameter": 1.51, "slope_cm-1_per_GPa": 2.6, "kinetic_energy_and_motion": "O 91%; bends MoO₆ groups"}, {"frequency_cm-1": 301, "symmetry": "Au", "allowed_in": "infrared", "gruneisen_parameter": 1.62, "slope_cm-1_per_GPa": 3.3, "kinetic_energy_and_motion": "O 87%; stretches Gd–O"}, {"frequency_cm-1": 312, "symmetry": "Eu", "allowed_in": "infrared", "gruneisen_parameter": 1.46, "slope_cm-1_per_GPa": 3.1, "kinetic_energy_and_motion": "O 67%, Mo 24%"}, {"frequency_cm-1": 321, "symmetry": "Eg", "allowed_in": "Raman", "gruneisen_parameter": 1.32, "slope_cm-1_per_GPa": 2.8, "kinetic_energy_and_motion": "O 96%; stretches Gd–O"}, {"frequency_cm-1": 337, "symmetry": "Ag", "allowed_in": "Raman", "gruneisen_parameter": 1.2, "slope_cm-1_per_GPa": 2.7, "kinetic_energy_and_motion": "O 100%; stretches Gd–O"}, {"frequency_cm-1": 347, "symmetry": "Eu", "allowed_in": "infrared", "gruneisen_parameter": 1.33, "slope_cm-1_per_GPa": 3.1, "kinetic_energy_and_motion": "O 81%, Mo 16%; stretches Gd–O"}, {"frequency_cm-1": 365, "symmetry": "Eg", "allowed_in": "Raman", "gruneisen_parameter": 1.56, "slope_cm-1_per_GPa": 3.8, "kinetic_energy_and_motion": "O 96%; stretches Gd–O"}, {"frequency_cm-1": 366, "symmetry": "Au", "allowed_in": "infrared", "gruneisen_parameter": 1.84, "slope_cm-1_per_GPa": 4.5, "kinetic_energy_and_motion": "O 95%; stretches Gd–O"}, {"frequency_cm-1": 372, "symmetry": "Au", "allowed_in": "infrared", "gruneisen_parameter": 0.81, "slope_cm-1_per_GPa": 2.0, "kinetic_energy_and_motion": "O 90%; bends MoO₆ groups"}, {"frequency_cm-1": 395, "symmetry": "Eu", "allowed_in": "infrared", "gruneisen_parameter": 1.17, "slope_cm-1_per_GPa": 3.1, "kinetic_energy_and_motion": "O 88%; stretches Gd–O"}, {"frequency_cm-1": 400, "symmetry": "Ag", "allowed_in": "Raman", "gruneisen_parameter": 0.92, "slope_cm-1_per_GPa": 2.5, "kinetic_energy_and_motion": "O 100%; bends MoO₆ groups"}, {"frequency_cm-1": 423, "symmetry": "Eg", "allowed_in": "Raman", "gruneisen_parameter": 0.77, "slope_cm-1_per_GPa": 2.2, "kinetic_energy_and_motion": "O 99%; bends MoO₆ groups"}, {"frequency_cm-1": 439, "symmetry": "Ag", "allowed_in": "Raman", "gruneisen_parameter": 1.55, "slope_cm-1_per_GPa": 4.6, "kinetic_energy_and_motion": "O 99%; stretches Gd–O"}, {"frequency_cm-1": 459, "symmetry": "Au", "allowed_in": "infrared", "gruneisen_parameter": 1.59, "slope_cm-1_per_GPa": 4.9, "kinetic_energy_and_motion": "O 98%; stretches Gd–O"}, {"frequency_cm-1": 506, "symmetry": "Ag", "allowed_in": "Raman", "gruneisen_parameter": 1.27, "slope_cm-1_per_GPa": 4.3, "kinetic_energy_and_motion": "O 99%; stretches Gd–O"}, {"frequency_cm-1": 508, "symmetry": "Eu", "allowed_in": "infrared", "gruneisen_parameter": 1.43, "slope_cm-1_per_GPa": 4.9, "kinetic_energy_and_motion": "O 98%; stretches Gd–O"}, {"frequency_cm-1": 532, "symmetry": "Eg", "allowed_in": "Raman", "gruneisen_parameter": 1.59, "slope_cm-1_per_GPa": 5.7, "kinetic_energy_and_motion": "O 100%; stretches Mo–O antisymmetrically"}, {"frequency_cm-1": 552, "symmetry": "Au", "allowed_in": "infrared", "gruneisen_parameter": 0.97, "slope_cm-1_per_GPa": 3.6, "kinetic_energy_and_motion": "O 96%; stretches Gd–O"}, {"frequency_cm-1": 564, "symmetry": "Eu", "allowed_in": "infrared", "gruneisen_parameter": 1.13, "slope_cm-1_per_GPa": 4.3, "kinetic_energy_and_motion": "O 98%; stretches Gd–O"}, {"frequency_cm-1": 620, "symmetry": "Eg", "allowed_in": "Raman", "gruneisen_parameter": 1.12, "slope_cm-1_per_GPa": 4.7, "kinetic_energy_and_motion": "O 99%; stretches Gd–O"}, {"frequency_cm-1": 747, "symmetry": "Ag", "allowed_in": "Raman", "gruneisen_parameter": 0.93, "slope_cm-1_per_GPa": 4.6, "kinetic_energy_and_motion": "O 100%; stretches Mo–O symmetrically"}], "bulk_modulus_GPa": 149, "percent_change_of_axes_for_1_percent_of_volume": {"a": 0.33, "c": 0.35}}, "ground_state": {"method": "r²SCAN", "program": "dft", "energy_above_hull_meV_per_atom": 0, "magnetic_order": "antiferromagnetic"}, "notes_on_the_results": {"notes": ["A separate calculation of its harmonic spectrum, by frozen waves, found no imaginary mode at its own wavevectors."]}, "run_times": {"this_property": ["r²SCAN relaxation in a fixed cell, 5 runs (19 atoms, 160 k-points, spin-polarised): from 28 s (1 step) to 74 s (5 steps) on 16 vCPUs (AMD EPYC), summing to 4.5 min.", "r²SCAN finite-difference Γ-point phonons with their ground state, 3 runs (19 atoms, 4×4×4 k-mesh, spin-polarised): 11 to 13 min each on 16 vCPUs (AMD EPYC), summing to 37 min.", "Together these used 11 vCPU-hours."]}}